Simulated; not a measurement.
{"formula": "LiEuSiO4", "space_group": "P2_1/c", "property": "Bader charges", "method": {"name": "r²SCAN, with Bader's analysis of the density", "program": "our DFT code", "known_error": "In our tests on over 100 crystals, our DFT code's and VASP's mean charges of an element differed by 0.01 e in the median, and by about 0.3 e at most, in perchlorates, where our DFT code's match a calculation with all the electrons."}, "notes": ["Sites are numbered by element in the order of the structure's list, and are given only where an element's atoms differ by 0.05 e or more.", "A Bader charge is not an oxidation state: in a salt it's usually smaller, and in an alloy it also counts how the atoms share the space.", "Our own script averages the atoms' charges, and gives any maximum of the density on a bond between two like atoms of a non-metal or metalloid to those atoms.", "The remaining notes are on the crystal's structure and ground state.", "r²SCAN puts Eu's filled 4f levels too high, which narrows the gap of a compound of divalent Eu or closes it, and its volume can be 5% too small. It also binds trivalent Eu too weakly, by about 0.6 eV for each Eu atom beyond its usual error, in our test against measurement.", "Beside the open 4f shell of trivalent Ce, Eu or Yb, the gap in r²SCAN usually opens at the 4f levels, and was 4 to 8 times too narrow in our tests on five oxides.", "r²SCAN can choose the wrong magnetic order, or give one to a crystal that really has none."], "caution": "The crystal's structure or ground state is in some doubt; see the notes after the results.", "structure": {"cell": {"a": 5.488, "b": 6.252, "c": 10.972, "beta": 112.92}, "sites": [["Li", "4e", 0.0729, 0.1341, 0.4289], ["Eu", "4e", 0.449, 0.6211, 0.6501], ["Si", "4e", 0.0899, 0.6521, 0.3577], ["O", "4e", 0.1759, 0.6624, 0.9709], ["O", "4e", 0.2195, 0.0673, 0.9429], ["O", "4e", 0.2313, 0.6609, 0.251], ["O", "4e", 0.229, 0.1399, 0.2218]], "relaxed_in": "r²SCAN", "starting_structure": "a guess, made by putting other elements into another crystal's structure, and relaxing or resizing it with learned potentials"}, "values": {"mean_charges_e": {"Li": 0.9, "Eu": 2.14, "Si": 3.3, "O": -1.59}, "charges_of_unlike_sites_e": {"O1": -1.62, "O2": -1.57, "O3": -1.58, "O4": -1.57}, "mean_basin_volumes_Å3": {"Li": 3.2, "Eu": 15.2, "Si": 2.8, "O": 16.3}}, "ground_state": {"method": "r²SCAN", "program": "our DFT code", "energy_above_hull_meV_per_atom": 5, "magnetic_order": "ferromagnetic", "kind_of_order_is_decided_in_this_method": false}, "notes_on_the_results": {"notes": ["The remaining notes are on the crystal's structure and ground state.", "Learned potentials relaxed some other structures of this formula and put them higher, and DFT didn't calculate them, so one may still be lower.", "Its Eu has a moment of about 6 μB, which marks it as trivalent, or nearly so. The real trivalent ion has no moment in its ground state, since its orbital moment, which is left out here, cancels its spin. r²SCAN also puts its one empty majority-spin 4f level at or just above the Fermi level, which closes any real gap or makes it far too narrow.", "The magnetic order is undecided, since the lowest states are too close to rank with confidence.", "The gap depends on the order: in r²SCAN and on the same k-points, another state, with opposed spins and no net moment, has a gap that is 0.05 eV wider."]}, "run_times": {"this_property": ["Our DFT code, r²SCAN single point with Bader charges (28 atoms, 126 k-points, spin-polarised): 95 s on 16 vCPUs (Intel Xeon)."]}}